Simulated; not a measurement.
{"formula": "Ca2TbUO6", "space_group": "R3", "property": "effective masses", "method": {"name": "r²SCAN+U without spin–orbit coupling or phonons, as the bare bands' conductivity masses, averaged over each edge's carriers at 300 K", "program": "Our DFT code and BoltzTraP2 26.3.1"}, "notes": ["A carrier's mass is the harmonic mean over directions.", "The distance to the next band is the least at one k-point, among the states within 0.1 eV of the edge.", "A density-of-states mass is that of one band with both spins which would hold as many carriers.", "Real 4f levels, which are left out, can lie within the gap, and then take the place of a band edge.", "The moments are held in their order, which a real crystal may have lost at 300 K. Another order, even of nearly the same energy, can halve or double a heavy mass.", "Values are capped at 50 mₑ. A heavier mass is only rough, and the interpolation's noise can make it far too light.", "These masses can depend strongly on the U, and with the same U two codes differed by a quarter in one of our tests. Real carriers in such a crystal may hop as small polarons, which are left out.", "In reality an actinide's 5f bands are much changed by spin–orbit coupling and by correlation, which are left out, so the figures for any edge that is made of them are only a rough guide.", "Coordinates of k are in the reciprocal axes of the conventional cell.", "The remaining notes are on the crystal's structure and ground state.", "Tb is calculated as trivalent, with its 4f electrons held in the core, so their moment and levels are left out. Its PAW file is pslibrary's, regenerated with an added f projector that was set by agreement with VASP.", "Tb's filled 4f level can really lie above the anions' bands, and narrow the gap greatly.", "The ground state's moments on uranium are the spins alone, without the orbital moments that spin–orbit coupling brings. The real moments on uranium, and their order, may be quite different, or they may vanish.", "The ground state's band edges weren't searched for again with spin–orbit coupling, so its gap with that may be too wide. VASP's runs for spin–orbit coupling didn't start from the ground state's filling of the orbitals, and with a U they may have ended in others.", "In our tests on UO₂, CeO₂ and CeF₃, the gap in r²SCAN+U was about 1 to 3 eV too narrow (against the measured gaps in Chen and Kaltsoyannis, J. Phys. Chem. C 126, 11426, 2022; Lukens et al., Chemical Science, 2023; and Itoh et al., Journal of Luminescence, 2009).", "With spin–orbit coupling a gap in r²SCAN+U is usually too narrow, so it needn't be nearer the real one than the gap without.", "The ground state's values with spin–orbit coupling are our DFT code's without it, plus the changes that VASP finds in r²SCAN+U, since our DFT code can't add it with our PAW files that hold 4f electrons in the core.", "r²SCAN+U can choose the wrong magnetic order, or give one to a crystal that really has none."], "caution": "Some of these results are doubtful; see the notes after them.", "values": {"electron_mass_mₑ": 6.8, "electron_masses_by_direction_mₑ": {"in the ab plane": 7.5, "along c": 5.8}, "electron_density_of_states_mass_mₑ": 8.2, "effective_density_of_conduction_states_at_300_K_per_cm3": 5.9e+20, "conduction_bottom_at": "near k = (0, 0, 1.15)", "distance_to_the_next_conduction_band_of_its_spin_eV": 0.0, "distance_to_the_conduction_bottom_of_the_other_spin_eV": 0.21, "hole_mass_mₑ": "over 50", "hole_masses_by_direction_mₑ": {"in the ab plane": "over 50", "along c": "over 50"}, "hole_density_of_states_mass_mₑ": 38, "effective_density_of_valence_states_at_300_K_per_cm3": 5.9e+21, "valence_top_at": "near k = (0, 0, 1.15)", "distance_to_the_next_valence_band_of_its_spin_eV": 1.36, "distance_to_the_valence_top_of_the_other_spin_eV": 1.27}, "structure": {"cell": {"a": 5.837, "c": 15.015}, "sites": [["Ca", "3a", 0, 0, 0], ["Ca", "3a", 0, 0, 0.496], ["Tb", "3a", 0, 0, 0.2183], ["U", "3a", 0, 0, 0.7133], ["O", "9b", 0.0547, 0.3482, 0.7823], ["O", "9b", 0.0624, 0.6928, 0.2866]], "relaxed_in": "r²SCAN+U (U = 1 eV on uranium)", "starting_structure": "a calculated one from the Alexandria database"}, "ground_state": {"method": "r²SCAN+U", "program": "our DFT code", "energy_above_hull_meV_per_atom": 3, "magnetic_order_without_4f_moments": "ferromagnetic", "kind_of_order_is_decided_in_this_method": false}, "notes_on_the_results": {"notes": ["Holes, whose edge lies at a point near k = (0, 0, 1.15): 3300 mₑ in the ab plane and 2100 along c, with a harmonic mean of 2800. Their density-of-states mass, that of one band with both spins which would hold as many carriers as all their valleys do, is 38.2 mₑ. At the edge's own wavevector, the next band of its spin lies 1.49 eV lower. Among the states within 0.1 eV of the edge, that vertical distance falls to about 1.36 eV. The other spin's edge lies about 1.27 eV lower.", "The remaining notes are on the crystal's structure and ground state.", "The magnetic order is undecided, since the lowest states are too close to rank with confidence.", "The gap depends on the order: in r²SCAN+U and on the same k-points, another state, with opposed spins and no net moment, has a gap that is 0.09 eV wider."], "on_the_method": {"known_error": "We have no test on magnets or on bands as narrow as its electrons' and holes', whose masses depend strongly on the functional and the U, and whose real carriers often hop as small polarons."}}, "run_times": {"this_property": ["Our DFT code, r²SCAN+U single point with band energies, 7 runs (10 atoms, 392 k-points, spin-polarised): from 10 s (bands at 38 k-points) to 83 s (bands at 300 k-points) on 16 vCPUs, summing to 4.8 min.", "BoltzTraP2, band interpolation and Boltzmann transport (10 atoms, 10 bands, 379 irreducible k-points): 28 s on 4 vCPUs (AMD EPYC).", "Together these used 78 vCPU-minutes."]}}